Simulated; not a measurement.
{"formula": "GeV2Br6", "space_group": "C2/m", "property": "relaxed structure and formation energy", "method": {"name": "r²SCAN+U+rVV10 (U = 1 eV on V)", "program": "dft", "known_error": "On oxides and halides with a U in our tests, it missed measured formation enthalpies by 0.03 eV per atom and volumes by 2% on average. Its competing phases and elements may have used any of our builds. Put on one zero, their energies agreed within 0.13 meV per atom in nine of ten, but about one magnetic run in fifty ended in another state."}, "notes": ["A learned potential took the relaxation's first steps, and DFT finished it. No distortion of lower symmetry was looked for, except any that an order of spins or orbitals brings, so the crystal may be unstable against one.", "The hull is built from a list of measured and predicted phases of these elements, in the same method. Most of those were relaxed by a learned potential and then loosely by DFT, which in a few left the potential's cell as it was.", "The energies of the metals with a U, and of O₂, F₂ and Cl₂, each have a shift that is fitted to measured formation enthalpies.", "A label such as Br1 counts that element's sites, in the structure's order.", "Our list of phases has no other structure of this formula, so none was compared.", "Its gap is called direct or indirect in the zone of the magnetic cell, which is twice as large as the crystal's primitive cell and folds its bands.", "In our tests on five chlorides and bromides, the gap in r²SCAN with a U was up to 1.5 eV too narrow.", "r²SCAN+U+rVV10 can choose the wrong magnetic order, or give one to a crystal that really has none."], "caution": "Some of these results are doubtful; see the notes after them.", "structure": {"cell": {"a": 14.266, "b": 3.829, "c": 9.15, "beta": 104.4}, "sites": [["Ge", "2a", 0, 0, 0], ["V", "4i", 0.3311, 0, 0.6629], ["Br", "4i", 0.0362, 0, 0.3147], ["Br", "4i", 0.3018, 0, 0.3653], ["Br", "4i", 0.3542, 0, 0.9605]], "relaxed_in": "r²SCAN+U+rVV10 (U = 1 eV on V)", "before_relaxation": {"source": "a calculated one from the Alexandria database", "space_group": "C2/m", "cell": {"a": 14.661, "b": 3.901, "c": 10.048, "beta": 110.1}, "sites": [["Ge", "2a", 0, 0, 0], ["V", "4i", 0.3315, 0, 0.6627], ["Br", "4i", 0.0383, 0, 0.2959], ["Br", "4i", 0.2988, 0, 0.3875], ["Br", "4i", 0.3524, 0, 0.9354]]}}, "values": {"formation_energy_eV_per_atom": -0.981, "energy_above_hull_meV_per_atom": 13, "band_gap_eV": 2.63, "gap_is_direct": false, "least_direct_gap_eV": 2.71, "density_g_per_cm3": 4.49, "volume_Å3_per_atom": 26.89, "magnetic_order": "antiferromagnetic", "kind_of_order_is_decided_in_this_method": true, "net_moment_μB_per_formula_unit": 0.0, "dimensions_of_bonding": 2, "is_polar": false, "nearest_neighbours_Å": {"V–Br": 2.65, "Ge–Br": 2.78}, "neighbours": {"Ge": "6 Br (4 at 2.78 and 2 at 2.80 Å) [GeBr₆ octahedron, angles 86 to 94°]", "V": "6 Br (1 at 2.65 and 5 at 2.66 Å) [VBr₆ octahedron]", "Br1": "2 V at 2.66 Å and 1 Ge at 2.80 Å", "Br2": "3 V (1 at 2.65 and 2 at 2.66 Å)", "Br3": "1 V at 2.66 Å and 2 Ge at 2.78 Å"}, "shortest_distances_of_other_pairs_Å": {"V–V": 3.8, "Ge–Ge": 3.83, "Ge–V": 3.91}, "lowest_mixture_of_other_formulas": [{"formula": "VBr2", "space_group": "P-3m1", "share_of_atoms": 0.667, "formation_energy_eV_per_atom": -1.209, "structure_is_from": "the Materials Project"}, {"formula": "GeBr2", "space_group": "P2_1/c", "share_of_atoms": 0.333, "formation_energy_eV_per_atom": -0.563, "structure_is_from": "the Materials Project"}], "energy_above_that_mixture_meV_per_atom": 13}, "notes_on_the_results": {"notes": ["Through its 6 Br, Ge shares edges with 2 Ge and 4 V. Through its 6 Br, V shares edges with 2 Ge and 4 V.", "The strongest bonds, judged by their lengths, form layers, and the shortest contact between those is Br–Br at 3.75 Å.", "The formation energy is relative to diamond Ge, V's fitted energy and solid Br₂.", "In its magnetic order, a distortion strains the crystal by up to 0.3% and shifts atoms by up to 0.02 Å, which is averaged out in the structure that is given.", "Occupations of the d shells' natural orbitals, out of 1 for each spin, with U = 1 eV on V: V, majority 0.99 × 3, 0.17 × 2 and minority 0.13 × 2, 0.03 × 3."]}, "run_times": {"relaxation_and_ground_state": ["The learned potential PET-OMat, first guess at the structure, which DFT may not use (9 atoms): 8 s on 4 vCPUs (AMD EPYC).", "r²SCAN+U+rVV10 single point, 4 runs (9 atoms): from 3 s (48 k-points, light settings) to 11 s (36 k-points, spin-polarised) on 4 vCPUs, summing to 32 s.", "r²SCAN+U+rVV10 single point, 17 runs (spin-polarised, light settings): from 4 s to 23 s (both of those: 18 atoms, 24 k-points) on 16 vCPUs, summing to 3.0 min.", "r²SCAN+U+rVV10 relaxation, 6 runs (spin-polarised): from 8 s (9 atoms, 48 k-points, 2 steps) to 51 s (18 atoms, 96 k-points, 2 steps) on 16 vCPUs, summing to 2.7 min.", "r²SCAN+U+rVV10 single point with band energies, 3 runs (18 atoms, 96 k-points, spin-polarised): from 48 s (bands at 107 k-points) to 1.8 min (bands at 53 k-points) on 16 vCPUs (Intel Xeon), summing to 3.7 min.", "Together these used 2.6 vCPU-hours."]}}